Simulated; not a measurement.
{"formula": "Hf2PtAu3", "space_group": "P4mm", "property": "electric field gradients and quadrupole couplings", "method": {"name": "r²SCAN", "program": "dft", "known_error": "These runs use's own PAW data, which differ from the ground state's."}, "notes": ["The gradients are for atoms at rest. Vzz is the tensor's principal value of largest size. A coupling is the size of eQVzz/h, for the isotope's tabulated quadrupole moment Q (Stone, IAEA, INDC(NDS)-0833, 2021). A site's number counts its element's sites in the structure's order.", "Spin–orbit coupling is left out, which can move the gradients at and beside Hf, Pt and Au. In our tests it moved some heavy elements' by next to nothing, and Bi's in Bi₂Se₃ by over half.", "We haven't compared a gradient at Pt with measurement, so the known error doesn't cover it."], "caution": "Some of these results are doubtful; see the notes after them.", "structure": {"cell": {"a": 3.529, "c": 8.669}, "sites": [["Hf", "1a", 0, 0, 0], ["Hf", "1b", 0.5, 0.5, 0.4863], ["Pt", "1a", 0, 0, 0.3343], ["Au", "1a", 0, 0, 0.6626], ["Au", "1b", 0.5, 0.5, 0.1612], ["Au", "1b", 0.5, 0.5, 0.8295]], "relaxed_in": "r²SCAN", "starting_structure": "a calculated one from the Open Quantum Materials Database"}, "values": {"sites": {"Hf1": {"Vzz_1e21_V_per_m2": -11.3, "asymmetry": 0.0, "isotope": "177Hf", "quadrupole_coupling_size_MHz": 922, "highest_NQR_line_MHz": 198}, "Hf2": {"Vzz_1e21_V_per_m2": -1.52, "asymmetry": 0.0, "isotope": "177Hf", "quadrupole_coupling_size_MHz": 124, "highest_NQR_line_MHz": 26.5}, "Pt": {"Vzz_1e21_V_per_m2": -14.8, "asymmetry": 0.0}, "Au1": {"Vzz_1e21_V_per_m2": -16.2, "asymmetry": 0.0, "Vzz_axis": "along c (along its bonds to Hf and Pt)", "isotope": "197Au", "quadrupole_coupling_size_MHz": 214, "highest_NQR_line_MHz": 107}, "Au2": {"Vzz_1e21_V_per_m2": -7.86, "asymmetry": 0.0, "Vzz_axis": "along c (along its bonds to Au and Hf)", "isotope": "197Au", "quadrupole_coupling_size_MHz": 104, "highest_NQR_line_MHz": 52.0}, "Au3": {"Vzz_1e21_V_per_m2": -8.14, "asymmetry": 0.0, "Vzz_axis": "along c (along its bonds to Au and Hf)", "isotope": "197Au", "quadrupole_coupling_size_MHz": 108, "highest_NQR_line_MHz": 53.8}}}, "ground_state": {"method": "r²SCAN", "program": "dft", "energy_above_hull_meV_per_atom": 0, "magnetic_order": "none"}, "notes_on_the_results": {"notes": ["By Löwdin's projections in the DFT code, Au1's d orbitals hold 9.57 electrons, and dxy + dx²−y² − (dxz + dyz)/2 − dz² is +0.04, with z along the axis of Vzz; Au2's d orbitals hold 9.51 electrons, and dxy + dx²−y² − (dxz + dyz)/2 − dz² is +0.04, with z along the axis of Vzz; Au3's d orbitals hold 9.55 electrons, and dxy + dx²−y² − (dxz + dyz)/2 − dz² is +0.03, with z along the axis of Vzz. These counts move charge from anions to cations, so they compare only between sites with like neighbours, and to about 0.03 electron. A positive imbalance makes Vzz more positive, but uneven p orbitals, which aren't counted, often outweigh it.", "The gradient at Pt is what is left of large parts that cancel.", "The gradient at Au1, Au2 and Au3 is less sure than the known error says. Those of linear gold(I) were 11 to 38% too small, and those of square-planar gold(III) up to 1.9 mm/s off, most of all where the measured one is near zero.", "At Hf1, Hf2 and Pt, a coarser mesh of k-points may change the gradient by up to a quarter, or by 0.04 × 10²¹ V/m² where it is small."]}, "run_times": {"this_property": ["r²SCAN single point with electric field gradients (6 atoms, 3,888 k-points): 3.3 min on 4 vCPUs (Intel Xeon).", "r²SCAN single point with electric field gradients on a coarser k-mesh as a check (6 atoms, 1,620 k-points): 68 s on 4 vCPUs (Intel Xeon).", "r²SCAN single point (6 atoms, 784 k-points): 28 s on 4 vCPUs (AMD EPYC).", "Together these used 20 vCPU-minutes."]}}